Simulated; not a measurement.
{"formula": "Mg3MoN4", "space_group": "Pmn2_1", "property": "point defect", "of": {"defect": "interstitial Mo"}, "method": {"name": "r²SCAN supercell at one k-point, searched from several starting structures in PBEsol, relaxed in VASP, given its energies by single points in our DFT code, corrected for its size, and set against HSE06's band edges", "program": "VASP 6.6.1 for the supercells' structures, with our DFT code for their energies, our DFT code for the band edges and the permittivity, and pydefect 0.10.1 for the correction", "known_error": "This sort of defect wasn't checked systematically, but donors' levels deeper than 0.1 eV were 0.4 eV from measured ones on average, and anion vacancies' 0.6 eV; formation energies were 0.5 eV off for Schottky and Frenkel pairs, nearly all in halides, and a like calculation of neutral oxygen vacancies was 0.8 eV off. All those tests but the oxygen vacancies' had VASP's energies for the supercells, and not our DFT code's. The cells weren't relaxed again in our DFT code, which would usually change the energies only slightly. A capture's relaxation and emission peak are more sensitive to that."}, "notes": ["Charges from +6 to 0 were calculated, in a supercell of 64 atoms whose images lie 10.3 Å apart. There, at one mean-value k-point, away from Γ, VASP relaxed 46 defect structures with PBEsol, and then, with r²SCAN, the best at each charge that the defect held. A relaxation stops, often at its first step in the second functional, once it is predicted to gain under 4 meV more in the first or 8 meV in the second, and that gain is counted. One that runs out of steps may have up to 50 meV left. The size correction (after Kumagai and Oba) uses a static permittivity of 8.6 to 10.8 by axis.", "The remaining notes are on the crystal's structure and ground state.", "The gap in r²SCAN is typically 20 to 30% too narrow, by our tests."], "caution": "The crystal's structure or ground state is in some doubt; see the notes after the results.", "values": {"host_band_gap_eV": 4.25, "stable_charges": [4, 3, 2, 1, 0], "further_charges_may_be_stable": true, "transition_levels": [{"charges": "+4/+3", "above_valence_band_eV": 1.17, "below_conduction_band_eV": 3.08}, {"charges": "+3/+2", "above_valence_band_eV": 1.63, "below_conduction_band_eV": 2.62}, {"charges": "+2/+1", "above_valence_band_eV": 2.58, "below_conduction_band_eV": 1.67}, {"charges": "+1/0", "above_valence_band_eV": 3.23, "below_conduction_band_eV": 1.03}], "formation_energy_with_fermi_level_at_valence_band_top_eV": {"+6": -1.84, "+5": -1.89, "+4": -1.91, "+3": -0.73, "+2": 0.9, "+1": 3.48, "0": 6.71}, "formation_energy_with_fermi_level_in_mid_gap_eV": 5.15, "growth_for_these_energies": {"chemical_potentials_from_elements_at_0_K_eV": {"Mo": -1.4}, "in_equilibrium_with": ["solid Mg₃N₂ from the Materials Project", "solid MgMoN₂ from the Materials Project"]}, "unpaired_electrons": {"+4": 0, "+3": 1, "+2": 2, "+1": 1, "0": 0}, "capture_of_a_carrier": {"charge_before": 1, "captures": "hole", "zero_phonon_line_eV": 2.58, "relaxation_energy_eV": 0.37, "mean_phonon_energy_meV": 79, "huang_rhys_factor": null, "classical_barrier_to_nonradiative_capture_eV": null, "emission_peak_if_radiative_eV": 2.21, "emission_width_at_300_K_eV": 0.42}}, "structure": {"cell": {"a": 6.726, "b": 5.816, "c": 5.229}, "sites": [["Mg", "2a", 0, 0.1612, 0], ["Mg", "4b", 0.2476, 0.3309, 0.4993], ["Mo", "2a", 0, 0.8293, 0.4906], ["N", "2a", 0, 0.1351, 0.5969], ["N", "2a", 0, 0.8266, 0.1381], ["N", "4b", 0.2305, 0.6774, 0.5976]], "relaxed_in": "r²SCAN", "starting_structure": "a calculated one from the Materials Project"}, "ground_state": {"method": "r²SCAN", "program": "our DFT code", "energy_above_hull_meV_per_atom": 0, "magnetic_order": "none"}, "notes_on_the_results": {"notes": ["Aligned by the mean electrostatic potential, HSE06's valence-band top lies 0.54 eV below r²SCAN's, and its conduction-band bottom 0.25 eV above r²SCAN's, whose gap is 3.46 eV with the supercell's settings. Unless it is said below, a deep level stays put while those edges move, so its depth changes by that edge's shift.", "The formation energies and levels are from single points in our DFT code with r²SCAN, at the same k-point, on the structures that VASP relaxed: the perfect cell's and the defect's at charges of +6, +5, +4, +3, +2, +1 and 0. The elements' energies are our DFT code's too, as the chemical potentials are. The structures, the spins, the orbitals that decide which states count and the relaxation that follows a capture are VASP's. So are r²SCAN's own gap and band edges above.", "At a charge of +4, it has 4 N at 1.88 to 2.02 Å, and one Mg atom has moved 2.1 Å away from it. At a charge of +3, with one unpaired electron and 73% of the atoms' spin on one Mo, it has 4 N at 1.94 to 2.11 Å, and one Mg atom has moved 2.1 Å away from it. At a charge of +2, with two unpaired electrons and 79% of the atoms' spin on one Mo, it has 6 N at 2.13 to 2.42 Å and 3 Mg at 2.54 Å. At a charge of +1, with one unpaired electron and 74% of the atoms' spin on one Mo, it has 6 N at 2.16 to 2.44 Å, 3 Mg at 2.52 Å and 1 Mo at 2.63 Å. At a charge of 0, it has 6 N at 2.17 to 2.44 Å, 5 Mg at 2.51 to 2.64 Å and 1 Mo at 2.56 Å.", "At a charge of +6 it or the atoms near it can rearrange, but the best such structure that was found misses being stable by 0.06 eV where it comes nearest: it has 4 N at 1.88 Å, and one Mg atom has moved 2.4 Å away from it.", "By these energies the crystal can't form from N₂ at 1000 K and 1 bar (−1.03 eV for N), so the growth that needs the least of that gas is taken, whether or not it is the best. From its element at 0 K, whatever else that would form, it costs 1.40 eV less.", "At a charge of +1 the defect can capture a hole from the valence-band top, which frees 2.58 eV. The atoms then move, by 0.8 amu^½ Å in mass-weighted distance, and give 0.37 eV to phonons, so the emission peaks at 2.21 eV. Of that relaxation, 0.20 eV is the correction for the cell's size, mostly for the ions' polarisation beyond it. The motion and its forces are only those within the cell. By the forces that set off that motion, the phonons' mean energy is 79 meV. That makes the band 0.40 eV wide at half its height in the cold, and 0.42 eV at 300 K. The classical barrier to capture and the Huang–Rhys factor are too sensitive to the small forces that were left on the initial structure to be given. Any error in HSE06's gap passes into these energies. Stiff modes rule the phonons' mean energy, so a Huang–Rhys factor made from it would be a lower bound. This isn't the light of a transition within Mo's own d or f shells, which wasn't calculated. In our tests in GaN, this method's emission peaks were 0.15 to 0.9 eV too low.", "Where Mo has a partly filled d or f shell, its levels are less sure, since r²SCAN misplaces such a shell. No run was made at a negative charge, since the search stops where PBEsol shows no level of the defect's own for more electrons, so such a state isn't ruled out. At charges of +6, +4, +2 and 0, twelve of the structures began with this Mo exchanged with a nearby Mg. Low-lying results were relaxed at neighbouring charges too. The promising ones were relaxed with r²SCAN too, and were to count only where they lay over 0.05 eV below the best other structure. In VASP's runs with r²SCAN, those led to a lower structure than the rest of the search did, by 0.97 eV at +6, 0.67 eV at +5, 0.69 eV at +4 and 0.28 eV at +3. At +6, +5, +4 and +3 this Mo has taken the place of one Mg, and lies 0.26 to 0.97 Å from that site. So the defect is there really Mo on Mg's site, with an interstitial Mg 2.62 to 2.76 Å away. At +4 that Mg has 6 N at 2.12 to 2.50 Å and 2 Mg at 2.50 to 2.55 Å. No barrier between the forms was calculated, so a higher one may persist, with other levels. Not every stable charge has that form, and a level between two forms holds only in equilibrium, since the atoms have to change places. Once this Mo has the site of one Mg, and that atom lies about 3.5 Å away or more, the two are taken as separate defects, and aren't counted here. Those may together cost less.", "With the Fermi level less than 0.48 eV above the valence-band top its energy is below zero, so it would form until it had pushed the Fermi level back.", "The size correction reaches 8.6 eV, so the energy at a charge of +6, +5, +4 and +3 is less sure. Each charge's spin was chosen at a k-point that splits degenerate levels, and in PBEsol unless another came close there, so a higher one may be the true one. Only its likeliest places were calculated, so a lower one may have been missed. Only the nearest neighbours are listed, so longer bonds may be left out. HSE06 often makes so wide a gap too narrow, by a few tenths of an eV or, in the widest, by over 2 eV, so levels may lie further from one edge or both than is given, and one just inside the true gap may be missed. The edges' error also passes into the formation energies of charged states, and of those with a shallow or localised carrier.", "The remaining notes are on the crystal's structure and ground state.", "Learned potentials relaxed some other structures of this formula and put them higher, and DFT didn't calculate them, so one may still be lower."]}, "run_times": {"this_property": ["Our DFT code, r²SCAN single point, 9 runs: from 7 s (16 atoms, 48 k-points) to 81 s (65 atoms, 1 k-point, spin-polarised, charged cell) on 4 vCPUs, summing to 5.4 min.", "Our DFT code, HSE06 single point with band energies (16 atoms, 36 k-points, bands at 6 k-points): 66 s on 16 vCPUs (AMD EPYC).", "Our DFT code, r²SCAN single point with band energies (16 atoms, 108 k-points, bands at 4 k-points): 15 s on 4 vCPUs (AMD EPYC).", "Our DFT code, r²SCAN DFPT Γ-point phonons, permittivity and Born charges with their ground state (16 atoms, 48 k-points, further k-points of its own for the field's response): 91 s on 4 vCPUs (Intel Xeon 6975P-C).", "pydefect, finite-size charge corrections, 53 runs: 2 to 4 s each on 4 vCPUs, summing to 2.1 min.", "Its runs, timed or not, include those on the perfect crystal, and any on an element, but not those behind its hull of competing phases."]}}